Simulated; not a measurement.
{"formula": "C6H12N6O10Zn", "space_group": "P-1", "property": "spin–orbit splittings at the band edges", "method": {"name": "r²SCAN with spin–orbit coupling", "program": "dft", "known_error": "In our tests on 11 semiconductors with no atom heavier than tellurium, r²SCAN's split-off energies were typically 5% under the measured ones (in Carrier and Wei, arXiv:cond-mat/0403409), while its gaps are usually too narrow, and its spin splittings have had only one test against measurement (Sakano et al., arXiv:1205.3005)."}, "notes": ["The bands, and so the gap, were made self-consistent with spin–orbit coupling, with no atom moved.", "The crystal has an inversion, which with time reversal keeps every level twofold, so no band's spins are split.", "Coordinates of k are in the reciprocal axes of the conventional cell.", "The remaining notes are on the crystal's structure and ground state.", "The gap in r²SCAN+rVV10 is typically 20 to 30% too narrow, by our tests."], "values": {"r²SCAN_gap_without_the_coupling_eV": 2.73, "r²SCAN_gap_with_the_coupling_eV": 2.73, "valence_top_at": "Γ", "conduction_bottom_at": "near k = (0.13, −0.63, 0.33)", "valence_spin_splitting_meV": 0, "valence_spin_splitting_coefficient_α_eV_Å": 0, "conduction_spin_splitting_meV": 0, "conduction_spin_splitting_coefficient_α_eV_Å": 0}, "structure": {"cell": {"a": 6.146, "b": 7.479, "c": 7.887, "alpha": 103.77, "beta": 101.89, "gamma": 109.22}, "sites": [["Zn", "1a", 0, 0, 0], ["C", "2i", 0.3542, 0.1209, 0.3652], ["C", "2i", 0.395, 0.7661, 0.3058], ["C", "2i", 0.4908, 0.0924, 0.5153], ["O", "2i", 0.0479, 0.2301, 0.5764], ["O", "2i", 0.1608, 0.8769, 0.809], ["O", "2i", 0.2284, 0.5105, 0.8058], ["O", "2i", 0.2403, 0.5061, 0.5315], ["O", "2i", 0.2494, 0.2973, 0.0436], ["N", "2i", 0.1714, 0.4149, 0.6354], ["N", "2i", 0.2496, 0.9795, 0.2044], ["N", "2i", 0.2719, 0.8014, 0.1707], ["H", "2i", 0.0855, 0.8408, 0.6769], ["H", "2i", 0.1799, 0.7572, 0.8259], ["H", "2i", 0.2134, 0.3605, 0.9514], ["H", "2i", 0.3278, 0.2589, 0.3769], ["H", "2i", 0.3998, 0.6183, 0.2725], ["H", "2i", 0.4198, 0.3205, 0.0686]], "relaxed_in": "r²SCAN+rVV10", "starting_structure": "a measured one from the Crystallography Open Database"}, "ground_state": {"method": "r²SCAN+rVV10", "program": "dft", "energy_above_hull_meV_per_atom": 422, "magnetic_order": "none"}, "notes_on_the_results": {"notes": ["Without the coupling, the valence edge at Γ has three levels within 288 meV. With it, the second pair of levels there lies 245 meV lower than the first, and the third 289 meV lower. The closest fit to one threefold level has a split-off energy of 9.4 meV. That doesn't count as a value, since unrelated levels can fit so small an energy by chance.", "Without the coupling, the conduction edge isn't a threefold level that lies clear of the other bands, so it gets no split-off energy.", "The remaining notes are on the crystal's structure and ground state.", "Its volume ends 6% smaller than in the measured structure from which it began. The calculation leaves out thermal and zero-point expansion."]}, "run_times": {"this_property": ["r²SCAN single point, 2 runs (35 atoms): 8 s (36 k-points) and 18 s (150 k-points) on 16 vCPUs (AMD EPYC).", "r²SCAN single point with band energies, 2 runs (35 atoms, 36 k-points): 11 s (bands at 44 k-points) and 20 s (bands at 155 k-points) on 16 vCPUs (AMD EPYC).", "r²SCAN+SOC single point with band energies (35 atoms, 36 k-points, with a search for the band edges over many further k-points): 25 s on 16 vCPUs (AMD EPYC).", "Together these used 22 vCPU-minutes."]}}